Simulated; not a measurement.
{"formula": "Ca2Sc3Pt4", "space_group": "P2_1/c", "property": "electric field gradients and quadrupole couplings", "method": {"name": "r²SCAN", "program": "dft", "known_error": "These runs use's own PAW data, which differ from the ground state's."}, "notes": ["The gradients are for atoms at rest. Vzz is the tensor's principal value of largest size. A coupling is the size of eQVzz/h, for the isotope's tabulated quadrupole moment Q (Stone, IAEA, INDC(NDS)-0833, 2021). A site's number counts its element's sites in the structure's order.", "Spin–orbit coupling is left out, which can move the gradients at and beside Pt. In our tests it moved some heavy elements' by next to nothing, and Bi's in Bi₂Se₃ by over half."], "caution": "Some of these results are doubtful; see the notes after them.", "values": {"sites": {"Ca": {"Vzz_1e21_V_per_m2": -0.94, "asymmetry": 0.69, "isotope": "43Ca", "quadrupole_coupling_size_MHz": 0.923, "highest_NQR_line_MHz": 0.188}, "Sc1": {"Vzz_1e21_V_per_m2": -1.51, "asymmetry": 1.0, "isotope": "45Sc", "quadrupole_coupling_size_MHz": 8.05, "highest_NQR_line_MHz": 1.54}, "Sc2": {"Vzz_1e21_V_per_m2": 1.61, "asymmetry": 0.75, "isotope": "45Sc", "quadrupole_coupling_size_MHz": 8.55, "highest_NQR_line_MHz": 1.72}, "Pt1": {"Vzz_1e21_V_per_m2": -13.8, "asymmetry": 0.73, "Vzz_axis": "towards a neighbouring Pt"}, "Pt2": {"Vzz_1e21_V_per_m2": -16.9, "asymmetry": 0.25, "Vzz_axis": "towards a neighbouring Pt"}}}, "structure": {"cell": {"a": 7.388, "b": 7.375, "c": 7.354, "beta": 110.92}, "sites": [["Ca", "4e", 0.3098, 0.1722, 0.4354], ["Sc", "2a", 0, 0, 0], ["Sc", "4e", 0.2515, 0.6648, 0.2507], ["Pt", "4e", 0.0069, 0.6363, 0.8693], ["Pt", "4e", 0.4052, 0.5473, 0.6313]], "relaxed_in": "r²SCAN", "starting_structure": "a calculated one from the Alexandria database"}, "ground_state": {"method": "r²SCAN", "program": "dft", "energy_above_hull_meV_per_atom": 0, "magnetic_order": "none"}, "notes_on_the_results": {"notes": ["By Löwdin's projections in the DFT code, Pt1's d orbitals hold 9.11 electrons, and dxy + dx²−y² − (dxz + dyz)/2 − dz² is +0.04, with z along the axis of Vzz; Pt2's d orbitals hold 9.15 electrons, and dxy + dx²−y² − (dxz + dyz)/2 − dz² is +0.03, with z along the axis of Vzz. These counts move charge from anions to cations, so they compare only between sites with like neighbours, and to about 0.03 electron. A positive imbalance makes Vzz more positive, but uneven p orbitals, which aren't counted, often outweigh it.", "The gradient at Pt1 and Pt2 is what is left of large parts that cancel.", "At Ca, Sc1 and Sc2, a coarser mesh of k-points may change the gradient by up to a quarter, or by 0.04 × 10²¹ V/m² where it is small.", "We haven't compared a gradient at Pt1 and Pt2 with measurement, so the known error doesn't cover it.", "Where the asymmetry is near 1, Vzz's sign and axis say little."]}, "run_times": {"this_property": ["r²SCAN single point with electric field gradients (18 atoms, 540 k-points): 69 s on 16 vCPUs (Intel Xeon).", "r²SCAN single point with electric field gradients on a coarser k-mesh as a check (18 atoms, 240 k-points): 5.4 min on 4 vCPUs (Intel Xeon).", "r²SCAN single point (18 atoms, 240 k-points): 36 s on 16 vCPUs (Intel Xeon).", "Together these used 50 vCPU-minutes."]}}